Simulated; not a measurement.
{"material": "amorphous Ga₈₇Sn₁₃ oxide", "nominal_atomic_percent": {"Ga": 33.92, "O": 61.01, "Sn": 5.07}, "how_its_cells_were_made": "The learned potential PET-MAD-S 1.6 cooled 6 melts of about 100 atoms (starting temperature 2800 to 3200 K) at 63 to 71 K/ps, with its pressure corrected to DFT's, to 45% of their starting temperature, and then to 300 K in a few ps. VASP, in r²SCAN+rVV10 without spin, then relaxed each glass's atoms and volume at 0 K. Springs kept the hot anions from pairing. So fast a quench leaves more disorder than a real glass has, and the composition may really crystallise or unmix.", "cell": "Number 4 of 6. One cell's values scatter about the glass's.", "atoms_in_the_cell": {"Ga": 34, "O": 61, "Sn": 5}, "structure": {"method": "A learned potential's quench, last relaxed in r²SCAN+rVV10 by our DFT code.", "cubic_cell_side_angstrom": 10.641, "positions_angstrom": {"Ga": [[2.59, 10.11, 0.74], [7.9, 2.67, 6.68], [5.51, 7.53, 3.46], [10.07, 7.39, 9.57], [8.71, 5.57, 3.68], [10.61, 0.08, 2.57], [7.41, 0.02, 8.72], [2.85, 7.83, 3.05], [1.85, 2.57, 2.32], [8.63, 0.12, 5.71], [3.63, 6.77, 5.98], [8.84, 7.46, 6.27], [5.73, 1.93, 4.88], [9.97, 3.28, 8.72], [7.94, 0.94, 1.05], [5.1, 5.16, 0.12], [1.93, 2.37, 8.13], [3.98, 2.05, 10.48], [10.14, 0.06, 8.96], [6.13, 8.68, 6.78], [0.4, 7.67, 1.97], [0.79, 6.18, 4.66], [1.18, 5.25, 7.5], [6.38, 5.39, 6.2], [4.72, 1.02, 7.56], [6.75, 3.37, 2.16], [0.08, 3.12, 5.28], [5.41, 10.63, 2.24], [3.62, 7.6, 10.49], [2.7, 1.98, 4.98], [4.17, 9.75, 4.94], [4.51, 4.58, 3.58], [9.54, 3.36, 1.31], [6.86, 3.29, 9.39]], "O": [[2.73, 8.17, 5.0], [4.31, 2.09, 6.08], [3.23, 5.77, 10.64], [8.33, 2.58, 8.48], [0.45, 6.64, 0.38], [5.35, 4.5, 1.82], [8.37, 4.22, 2.51], [1.63, 2.64, 6.36], [6.8, 5.16, 9.76], [7.0, 6.95, 2.73], [9.27, 2.11, 5.64], [9.49, 7.03, 2.86], [8.42, 7.51, 10.57], [1.88, 4.13, 8.82], [10.16, 4.15, 10.29], [5.08, 3.4, 9.97], [0.37, 1.69, 8.9], [7.93, 6.05, 5.32], [3.07, 9.23, 9.68], [4.48, 9.01, 2.88], [2.61, 0.12, 4.85], [0.28, 9.12, 9.45], [10.3, 4.24, 7.19], [6.61, 9.03, 8.6], [2.56, 8.3, 1.24], [4.76, 10.01, 6.76], [0.86, 6.81, 8.41], [3.46, 7.44, 7.68], [2.64, 3.04, 0.65], [6.13, 3.5, 4.04], [2.04, 5.63, 5.92], [9.48, 1.49, 1.94], [10.57, 7.63, 5.55], [5.21, 0.41, 4.04], [6.1, 1.29, 8.75], [9.91, 9.24, 1.55], [1.12, 9.92, 7.04], [5.39, 7.14, 10.54], [9.94, 10.36, 4.44], [5.23, 8.08, 5.21], [7.8, 2.86, 0.42], [7.07, 9.85, 1.66], [8.82, 7.12, 8.11], [4.18, 0.47, 0.85], [4.1, 6.39, 3.12], [10.27, 4.78, 4.52], [3.3, 3.13, 3.56], [1.49, 6.53, 3.03], [6.18, 6.83, 7.35], [8.92, 10.63, 7.57], [6.43, 1.56, 2.0], [7.81, 8.96, 5.85], [8.6, 0.18, 10.12], [6.63, 3.86, 7.08], [1.48, 0.69, 1.57], [7.01, 1.14, 5.98], [0.98, 2.07, 3.93], [0.63, 3.95, 1.88], [3.33, 1.42, 8.78], [1.19, 9.13, 3.14], [4.73, 5.37, 5.39]], "Sn": [[1.46, 4.77, 0.17], [1.01, 9.44, 5.11], [8.19, 8.21, 1.78], [1.9, 8.55, 8.2], [7.0, 7.08, 9.19]]}}, "density": {"method": "The volume that VASP's r²SCAN+rVV10 gave after the learned potential's quench.", "known_error": "It was 4% from the measured density (root mean square) in 45 oxide glasses and dense films.", "g_per_cm3": 5.43}, "thermal_conductivity": {"method": "Calculated by the harmonic theory of Allen and Feldman, in r²SCAN+rVV10 without spin, by our plane-wave PAW DFT code. That relaxed the cell's atoms again at its volume, to 0.003 eV/Å, and found its force constants by perturbation theory, at 500 eV and Γ. They were interpolated to 4×4×4 wavevectors, with the long-ranged forces of the Born charges. A mode's diffusivity sums its couplings to the others by the heat flux, and we gave that sum's delta function a Gaussian's standard deviation of 1.1 meV, which is four spacings of the lower half of the modes. The modes have Bose–Einstein statistics, and the structure is frozen at every temperature. Anharmonicity, the long free paths of sound waves, any electrons' heat and a film's interfaces are left out.", "known_error": "It usually reads low, and it failed its check on films. For about 55 bulk oxide glasses at room temperature, it gave a median 0.8 of the measured value, and 0.65 to 1.1 for eight in ten. About a quarter of those were measured as diffusivities, which we multiplied by our own heat capacities. For 19 oxide and nitride films the median was 0.8 too, but that range was 0.5 to 1.6, and it predicted the changes between one laboratory's films no better than assuming none. In–Zn and In–Ga–Zn oxides read 0.45 to 0.75, and no oxide of Hf or Zr could be checked. Other temperatures are nearly unchecked, and the cold values can be much lower still, as Si₃N₄'s was at 100 K.", "at_300_k_w_per_m_k": 0.884, "along_x_y_and_z_at_300_k_w_per_m_k": [0.953, 0.873, 0.824], "by_temperature_w_per_m_k": {"100 K": 0.474, "150 K": 0.638, "200 K": 0.75, "250 K": 0.828, "300 K": 0.884, "400 K": 0.953, "500 K": 0.991, "600 K": 1.01}}, "dielectric_response": {"method": "Perturbation theory in r²SCAN+rVV10 by our DFT code, on a shifted 2×2×2 mesh, with the ions' part from the harmonic modes at Γ. One soft mode can dominate that part in a cell.", "known_error": "These weren't themselves checked against measurements. In 356 oxide cells both constants were a median 2% above those of a method in VASP, whose static constant erred by about 25% against measured oxides. That one was 1.6 to 1.8 times too high for five of nine films with much La or Zr, and only 0.4 to 0.6 of the four highest measured constants, those of Nb₂O₅, SrTa₂O₆, LaLuO₃ and a bismuth borate.", "electronic_dielectric_constant": 3.64, "static_dielectric_constant": 10.5, "mean_born_charges_e": {"Ga": 2.98, "O": -1.98, "Sn": 3.91}}, "run_times": ["r²SCAN+rVV10 relaxation, perturbation theory with a field and Allen–Feldman sums in our DFT code (100 atoms): 602 s on 16 vCPUs (AMD EPYC)."]}